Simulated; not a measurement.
{"material": "amorphous As₁₃Te₈₇", "family": "selector and phase-change alloys", "design": {"base": "Te", "second": "As", "second_percent": 13, "third": null, "third_percent": 0, "fourth": null, "fourth_percent": 0}, "nominal_atomic_percent": {"As": 13.0, "Te": 87.0}, "method": "One cell of this glass. A learned potential (a NEP) made a melt of about 100 atoms at 1400 K. The DFT code then cooled it on r²SCAN+rVV10's own forces, from 1200 to 300 K at 14 K/ps under 0.3 GPa, at Γ, with large-core PAW datasets, a cutoff of 300 eV, a smearing of 0.15 eV, steps of 12 fs and a loose convergence of the electrons. It then relaxed the atoms and the volume at 0 K, with its usual datasets. One cell's values scatter about the glass's. The load was chosen to bring six trial glasses near their measured densities when a learned potential cooled them. So fast a quench leaves more disorder than a real glass has, and the composition may really crystallise or unmix. The DFT code calculated the cells in r²SCAN+rVV10 at Γ, without spin. A cell counts as relaxed if no force is over 0.15 eV/Å. A learned potential proposes how the ions follow a strain or a field, and directions in which it slides are pinned. That can leave one cell's modulus a fifth too high. The moduli are Voigt's averages, an upper bound. Neighbours are counted within 0.4 Å of the sum of their covalent radii but not across four-membered rings, and their means are over the atoms. The mean bond length averages each kind of bond's median. The formation energy is from the elements' crystals, in the same build and at the same cutoff but on their own k-meshes, with no correction. The electrons' responses are plain r²SCAN's. ε∞ and the Born charges are by perturbation theory, on a shifted 2×2×2 mesh. The spectrum is the DFT code's, of independent electrons on a 2×2×2 mesh, with the empty bands raised by HSE06's shift. Tauc's line is fitted where α is 100,000 to 400,000 per cm. The index is at 1550 nm, from that spectrum alone. The index leaves out the defects' absorption, below the Tauc gap or under 0.25 eV in r²SCAN. From that cut up to the foot of the range of Tauc's fit, or to 0.2 eV above the cut if that is higher, ε₂ is capped by a curve of Tauc's form, (1 − cut/E)², which is scaled to meet the spectrum there, so that ε₂ falls to zero with no step. That shape is a choice. The cut, and the share of ε₂ that the cap keeps, are the whole glass's. A nearly gapless cell's index can be a fifth from the others'. The gap between a cell's HSE06 levels is left out where its gap at Γ in r²SCAN+rVV10 is under 0.25 eV, as such a cell may have a lower state with spin.", "check_against_measurements": "None of these values has been checked against measurements.", "atoms_in_the_cell": {"As": 12, "Te": 85}, "density_g_per_cm3": 5.569, "youngs_modulus_gpa": null, "mean_coordination": 2.186, "mean_bond_length_angstrom": 2.749, "formation_energy_ev_per_atom": 0.115, "refractive_index": 4.323, "tauc_gap_ev": 0.884, "bulk_modulus_gpa": null, "shear_modulus_gpa": null, "hse06_gap_between_levels_at_gamma_ev": null, "failures": ["It gave no response to a field. Its gap in r²SCAN is under 0.25 eV, at Γ or on a 2×2×2 mesh, which is too narrow for a response to a field."], "structure_relaxed_by_dft": {"cubic_cell_side_angstrom": 15.186, "positions_angstrom": {"As": [[6.506, 6.187, 4.441], [10.743, 2.596, 9.915], [14.174, 0.066, 13.314], [14.317, 9.959, 8.519], [8.942, 4.17, 10.639], [13.132, 2.769, 0.351], [0.119, 5.626, 13.977], [12.571, 1.201, 11.8], [13.631, 13.032, 12.435], [8.922, 8.516, 0.223], [3.722, 14.2, 14.63], [8.927, 12.263, 1.548]], "Te": [[3.325, 4.917, 0.712], [5.8, 8.253, 5.954], [2.631, 8.356, 13.236], [7.963, 4.498, 14.541], [2.536, 12.403, 13.064], [2.721, 6.631, 3.678], [0.16, 13.685, 10.572], [5.5, 6.38, 10.824], [2.068, 9.195, 0.671], [10.425, 5.64, 0.15], [14.486, 8.821, 1.095], [9.852, 2.865, 3.069], [4.708, 3.439, 13.981], [6.521, 2.223, 5.133], [8.8, 14.745, 5.354], [10.192, 0.155, 12.206], [3.301, 4.666, 11.86], [11.449, 6.138, 3.575], [0.338, 3.049, 14.377], [12.129, 9.857, 10.001], [7.077, 14.252, 8.553], [1.02, 3.018, 5.825], [1.861, 12.941, 3.774], [13.346, 5.879, 12.223], [8.199, 15.047, 14.973], [11.818, 12.197, 5.976], [1.845, 12.756, 6.483], [10.071, 7.611, 13.239], [2.304, 6.337, 7.429], [0.755, 2.956, 3.068], [8.486, 2.598, 8.582], [2.972, 1.565, 2.098], [5.239, 9.89, 3.804], [8.776, 9.845, 11.433], [10.065, 13.417, 10.091], [11.769, 2.396, 5.389], [14.397, 6.09, 1.222], [13.673, 10.357, 4.8], [4.615, 4.418, 4.991], [11.632, 14.965, 8.462], [13.221, 0.203, 4.515], [7.232, 3.453, 1.809], [12.92, 0.165, 0.442], [11.202, 9.182, 1.712], [3.773, 2.738, 9.711], [8.276, 5.298, 6.193], [14.97, 3.264, 9.325], [7.916, 7.998, 9.516], [6.346, 7.23, 14.109], [4.959, 7.036, 1.396], [0.1, 11.876, 14.202], [9.941, 7.361, 5.516], [7.073, 12.7, 4.608], [3.185, 0.564, 11.484], [13.537, 4.763, 4.948], [0.818, 9.228, 10.568], [2.661, 10.175, 7.206], [5.724, 10.75, 10.288], [11.651, 3.13, 13.388], [13.725, 13.127, 8.268], [10.382, 10.749, 7.802], [13.981, 8.601, 12.392], [4.989, 9.758, 13.803], [4.452, 15.177, 8.027], [5.937, 0.994, 11.639], [8.158, 10.904, 14.511], [14.336, 12.353, 2.983], [11.49, 11.825, 0.965], [6.617, 11.646, 7.777], [13.272, 7.908, 7.299], [9.982, 0.093, 2.826], [15.019, 0.563, 6.608], [12.43, 4.232, 8.584], [6.113, 0.044, 1.642], [6.828, 13.872, 12.875], [3.09, 11.483, 9.668], [10.152, 6.261, 9.624], [1.509, 14.766, 0.763], [8.775, 10.636, 3.632], [4.462, 0.39, 5.289], [2.44, 9.416, 3.926], [0.028, 7.273, 5.395], [5.026, 12.72, 1.202], [0.739, 5.926, 9.681], [4.974, 5.398, 8.239]]}}, "notes_on_the_results": {"why_null": "Values of hse06_gap_between_levels_at_gamma_ev that aren't known to be sound are left out. Values of youngs_modulus_gpa, bulk_modulus_gpa and shear_modulus_gpa that aren't known to be sound are left out."}, "run_times": ["melt and quench on a learned NEP in LAMMPS, and an anneal on PET-MAD-S 1.6, of which only 4 hot melts are used here, 6 runs (97 to 104 atoms): 814 to 1,129 s each on 4 vCPUs (Intel Xeon).", "r²SCAN+rVV10 dynamics in the DFT code, for one of a quench's four stages, 16 runs (97 to 104 atoms): 1,786 to 5,974 s each on 16 vCPUs (AMD EPYC, Intel Xeon).", "r²SCAN+rVV10 relaxation, 4 runs (97 to 104 atoms): 235 to 538 s each on 8 vCPUs (AMD EPYC, Intel Xeon).", "r²SCAN+rVV10 elastic constants in the DFT code, with the ions' moves proposed by the learned potential PET-MAD-S 1.6, 4 runs (97 to 104 atoms): 260 to 728 s each on 16 vCPUs (Intel Xeon).", "r²SCAN optical spectrum and HSE06 levels in the DFT code, 4 runs (97 to 104 atoms): 126 to 533 s each on 16 vCPUs (AMD EPYC, Intel Xeon).", "r²SCAN response to a field in the DFT code, with no result as it ran out of memory: 107 s on 16 vCPUs (AMD EPYC).", "r²SCAN response to a field in the DFT code (104 atoms): 835 s on 32 vCPUs (Intel Xeon).", "r²SCAN+rVV10 force constants in the DFT code, along moves proposed by the learned potential PET-MAD-S 1.6, 2 runs (97 to 104 atoms): 173 to 189 s each on 16 vCPUs (AMD EPYC).", "r²SCAN response to a field in the DFT code (97 atoms): 492 s on 16 vCPUs (AMD EPYC)."]}